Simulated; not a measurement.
{"formula": "CaBi2O4", "space_group": "C2/c", "property": "point defect", "of": {"defect": "interstitial O"}, "method": {"name": "r²SCAN supercell at one k-point, searched from several starting structures in PBEsol, relaxed in VASP, given its energies by single points in our DFT code, corrected for its size, and set against HSE06's band edges", "program": "VASP 6.6.1 for the supercells' structures, with our DFT code for their energies, our DFT code for the band edges and the permittivity, and pydefect 0.10.1 for the correction", "known_error": "This sort of defect wasn't checked systematically, but donors' levels deeper than 0.1 eV were 0.4 eV from measured ones on average, and anion vacancies' 0.6 eV; formation energies were 0.5 eV off for Schottky and Frenkel pairs, nearly all in halides, and a like calculation of neutral oxygen vacancies was 0.8 eV off. All those tests but the oxygen vacancies' had VASP's energies for the supercells, and not our DFT code's. The cells weren't relaxed again in our DFT code, which would usually change the energies only slightly. A capture's relaxation and emission peak are more sensitive to that."}, "notes": ["Charges from +2 to −2 were calculated, in a supercell of 56 atoms whose images lie 10.2 Å apart. There, at one mean-value k-point, away from Γ, VASP relaxed 17 defect structures with PBEsol, and then, with r²SCAN, the best at each charge that the defect held. A relaxation stops, often at its first step in the second functional, once it is predicted to gain under 4 meV more in the first or 8 meV in the second, and that gain is counted. One that runs out of steps may have up to 50 meV left. The size correction (after Kumagai and Oba) uses a static permittivity of 8 to 23 by axis.", "The remaining notes are on the crystal's structure and ground state.", "With spin–orbit coupling a gap in r²SCAN is usually too narrow, so it needn't be nearer the real one than the gap without."], "caution": "Some of these results are doubtful; see the notes after them.", "values": {"host_band_gap_eV": 3.67, "stable_charges": [2, 0, -1, -2], "transition_levels": [{"charges": "+2/0", "above_valence_band_eV": 1.34, "below_conduction_band_eV": 2.33}, {"charges": "0/-1", "above_valence_band_eV": 1.8, "below_conduction_band_eV": 1.87}, {"charges": "-1/-2", "above_valence_band_eV": 1.87, "below_conduction_band_eV": 1.8}], "formation_energy_with_fermi_level_at_valence_band_top_eV": {"+2": -1.0, "+1": 0.55, "0": 1.67, "-1": 3.47, "-2": 5.34}, "formation_energy_with_fermi_level_in_mid_gap_eV": 1.64, "growth_for_these_energies": {"favours_the_defect": "most", "chemical_potentials_from_elements_at_0_K_eV": {"O": -1.1}, "in_equilibrium_with": ["O₂ gas at 1000 K and 1 bar"]}, "opposite_growth": {"chemical_potentials_from_elements_at_0_K_eV": {"O": -2.23}, "in_equilibrium_with": ["elemental Bi", "solid CaO from the Materials Project"], "adds_to_formation_energy_eV": 1.13}, "unpaired_electrons": {"+2": 0, "0": 0, "-1": 1, "-2": 0}, "capture_of_a_carrier": {"charge_before": -2, "captures": "hole", "zero_phonon_line_eV": 1.87, "relaxation_energy_eV": null, "mean_phonon_energy_meV": null, "huang_rhys_factor": null, "classical_barrier_to_nonradiative_capture_eV": null, "emission_peak_if_radiative_eV": null, "emission_width_at_300_K_eV": null}}, "structure": {"cell": {"a": 16.814, "b": 11.64, "c": 12.342, "beta": 125.02}, "sites": [["Ca", "8f", 0.0469, 0.1007, 0.4188], ["Ca", "8f", 0.2066, 0.2129, 0.3365], ["Bi", "8f", 0.0624, 0.4065, 0.4395], ["Bi", "8f", 0.0844, 0.26, 0.9888], ["Bi", "8f", 0.1472, 0.0976, 0.7683], ["Bi", "8f", 0.1911, 0.4618, 0.7844], ["O", "8f", 0.004, 0.1069, 0.9242], ["O", "8f", 0.0597, 0.3657, 0.6054], ["O", "8f", 0.0644, 0.2834, 0.1392], ["O", "8f", 0.1019, 0.062, 0.2844], ["O", "8f", 0.1452, 0.2722, 0.4532], ["O", "8f", 0.1873, 0.0826, 0.6356], ["O", "8f", 0.2002, 0.4899, 0.6216], ["O", "8f", 0.2239, 0.1844, 0.1595]], "relaxed_in": "r²SCAN", "starting_structure": "a calculated one from the Materials Project"}, "ground_state": {"method": "r²SCAN", "program": "our DFT code", "energy_above_hull_meV_per_atom": 0, "magnetic_order": "none"}, "notes_on_the_results": {"notes": ["Aligned by the mean electrostatic potential, HSE06's valence-band top lies 0.49 eV below r²SCAN's, and its conduction-band bottom 0.18 eV above r²SCAN's, whose gap is 2.99 eV with the supercell's settings. These values leave out spin–orbit coupling, which narrows the ground state's gap by 0.12 eV. Unless it is said below, a deep level stays put while those edges move, so its depth changes by that edge's shift.", "The formation energies and levels are from single points in our DFT code with r²SCAN, at the same k-point, on the structures that VASP relaxed: the perfect cell's and the defect's at charges of +2, +1, 0, −1 and −2, and also as the trapped hole distorts it. The elements' energies are our DFT code's too, as the chemical potentials are. The structures, the spins, the orbitals that decide which states count and the relaxation that follows a capture are VASP's. So are r²SCAN's own gap and band edges above, and the energy by which the perfect crystal traps a carrier, which therefore compares only roughly with the energies here.", "The level (+2/0) takes more than one electron at once (negative U), and there the charge +1 lies 0.21 eV higher.", "At a charge of −2, it has 3 Bi at 2.30 to 2.46 Å and 1 O at 2.61 Å. At a charge of −1, with one unpaired electron and 38% of the atoms' spin on one O, it has 2 Bi at 2.22 to 2.25 Å. At a charge of 0, it has 2 Bi at 2.14 Å. At a charge of +2, it has 2 Bi at 2.14 Å, and 2 O atoms have moved 0.8 Å off their sites.", "From its element at 0 K, whatever else that would form, it costs 1.10 eV less.", "At a charge of −2 the defect can capture a hole from the valence-band top, which frees 1.87 eV. The energy that the atoms then give to phonons is uncertain, since before they move the captured carrier may lie partly in a band, so it isn't given, and nor is what follows from it. Any error in HSE06's gap passes into these energies. The hole is taken from its band's edge, though by this method it first traps itself in this crystal, by 0.61 eV, which would lower the zero-phonon line by as much.", "O₂ is taken as no richer than at 1000 K and 1 bar, and all else is at 0 K. With the Fermi level less than 0.50 eV above the valence-band top, or less than 1.00 eV below the conduction-band bottom, its energy is below zero, so it would form until it had pushed the Fermi level back.", "The charge −1 is stable by only 0.04 eV, which is within this method's error, so it may not be stable at all. Each charge's spin was chosen in PBEsol, at a k-point that splits degenerate levels, so a higher one may be the true one. Only its likeliest places were calculated, so a lower one may have been missed. Only the nearest neighbours are listed, so longer bonds may be left out. In such a compound of Bi, HSE06's gap may be too wide as well as too narrow, and the levels' depths err with it. The edges' error also passes into the formation energies of charged states, and of those with a shallow or localised carrier.", "The remaining notes are on the crystal's structure and ground state.", "Learned potentials relaxed some other structures of this formula and put them higher, and DFT didn't calculate them, so one may still be lower.", "The ground state's band edges weren't searched for again with spin–orbit coupling, so its gap with that may be too wide.", "Without spin–orbit coupling, a wide gap in r²SCAN of an oxide of Bi is typically within about 10% of the measured edge of absorption."]}, "run_times": {"this_property": ["Our DFT code, r²SCAN single point (56 atoms, 12 k-points): 10 s on 16 vCPUs (AMD EPYC).", "Our DFT code, r²SCAN single point, 7 runs (1 k-point): from 11 s (56 atoms) to 2.4 min (57 atoms, charged cell) on 4 vCPUs (Intel Xeon), summing to 8.7 min.", "Our DFT code, HSE06 single point with band energies (56 atoms, 9 k-points, bands at 1 k-point): 4.9 min on 32 vCPUs (AMD EPYC).", "Our DFT code, r²SCAN single point with band energies (56 atoms, 3×3×3 k-mesh, bands at 4 k-points): 23 s on 16 vCPUs (AMD EPYC).", "Our DFT code, r²SCAN single point with band energies (56 atoms, 3×3×3 k-mesh, bands at 11 k-points): 72 s on 4 vCPUs (Intel Xeon).", "Our DFT code, r²SCAN DFPT Γ-point phonons, permittivity and Born charges with their ground state (56 atoms, 12 k-points, further k-points of its own for the field's response): 6.2 min on 16 vCPUs (AMD EPYC).", "pydefect, finite-size charge corrections, 26 runs: 2 to 6 s each on 4 vCPUs, summing to 79 s.", "Its runs, timed or not, include those on the perfect crystal, and any on an element, but not those behind its hull of competing phases."]}}